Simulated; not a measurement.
{"formula": "LaBiS", "space_group": "I4/mmm", "property": "orbital make-up of the electronic states", "method": {"name": "r²SCAN+rVV10, with Löwdin's projections of the states", "program": "our DFT code", "known_error": "In our tests on 61 crystals, our DFT code and VASP agreed within 0.05 eV on a centre and 1 point on a share nine times in ten, but another choice of orbitals often changes a share by 10 to 60% of itself, and typically moves a centre by 0.1 eV, or by 0.3 for an early metal's d and 0.7 for a metal's p."}, "notes": ["Our DFT code projects the states on free atoms' orbitals, made orthogonal by Löwdin's method, and our own script averages over energy, so counts and shares are approximate.", "A shell's centre is the mean energy of the middle 80% of its filled states, over all its element's atoms, and its marks are the means around their 10% and 90% points. Its count includes its share of the bonds, so a formally empty shell has one too.", "Energies are from the Fermi level, and states are counted down to −12 eV, or −17 for La 5d, Bi 6s, Bi 6p and S 3p. A shell may have gaps between its marks, so its centre is a mean and needn't be a level. Weight in a distant band can pull a mark far out, and the centre too.", "Densities of states are of both spins, and are converged to about 5%, except beside narrow peaks and in dips. Those at the Fermi level are averaged over about 0.1 eV, so beside a steep edge they take in its tail.", "The rest of the states lies in shells that aren't named, such as most elements' outer s, or in no orbital, as between the atoms. Most metals' empty p shells aren't projected on, so their neighbours' counts and shares take in part of that weight.", "The d shell of La is wide enough to take in part of the neighbours' states, so its weight in the filled states and at the Fermi level can be too high.", "The f shell of La is empty in the free atom, so its count is mixed in from other states, and its weight in the filled states and at the Fermi level depends much on the projection.", "These states are calculated without spin–orbit coupling, which would split Bi 6p."], "caution": "The crystal's structure or ground state is in some doubt; see the notes after the results.", "values": {"filled_shells": {"La 5d": {"electrons_per_atom": 1.8, "centre_eV": null, "lower_mark_eV": null, "upper_mark_eV": -0.9}, "La 4f": {"electrons_per_atom": 0.2, "centre_eV": -2.1, "lower_mark_eV": -3.7, "upper_mark_eV": -0.6}, "Bi 6s": {"electrons_per_atom": 1.7, "centre_eV": -10.78, "lower_mark_eV": -12.9, "upper_mark_eV": -5.9}, "Bi 6p": {"electrons_per_atom": 3.3, "centre_eV": -2.57, "lower_mark_eV": null, "upper_mark_eV": -0.7}, "S 3p": {"electrons_per_atom": 4.6, "centre_eV": -3.27, "lower_mark_eV": -4.2, "upper_mark_eV": -2.1}}, "states_at_the_fermi_level_per_eV_per_atom": 0.089, "mean_states_per_eV_per_atom_in_ranges_from_the_fermi_level": {"−1.5 to 0 eV": 0.4, "−0.3 to 0 eV": 0.14, "0 to 0.3 eV": 0.03, "0 to 1.5 eV": 0.2}, "shares_at_the_fermi_level_percent": {"Bi 6p": 53, "La 5d": 28, "Bi 6s": 8, "La 4f": 5, "S 3p": 3, "the rest": 3}, "states_at_the_fermi_level_per_eV_per_atom_of_its_element": {"La 5d": 0.075, "La 4f": 0.013, "Bi 6s": 0.023, "Bi 6p": 0.14, "S 3p": 0.007}}, "structure": {"cell": {"a": 4.282, "c": 18.19}, "sites": [["La", "4e", 0, 0, 0.1566], ["Bi", "4c", 0, 0.5, 0], ["S", "4e", 0, 0, 0.314]], "relaxed_in": "r²SCAN+rVV10", "starting_structure": "a calculated one from the Alexandria database"}, "ground_state": {"method": "r²SCAN+rVV10", "program": "our DFT code", "energy_above_hull_meV_per_atom": 9, "magnetic_order": "none"}, "notes_on_the_results": {"notes": ["Part of La 5d lies far down, among the s bands, which pull its lower mark down to −10.5 eV, and can pull its centre too, which comes out at −3.47 eV, so neither is given as a value.", "Part of Bi 6p lies far down, among the s bands, which pull its lower mark down to −7.0 eV, so that isn't given as a value.", "Within 1.5 eV of the Fermi level the density of states, per eV and atom and averaged over about 0.1 eV, is highest (0.69) at −1.45 eV. It stays above half of that from −1.98 to −0.48 eV, which reaches beyond those 1.5 eV. Within 1.5 eV of the Fermi level it is lowest (0.026) at +0.10 eV.", "The remaining notes are on the crystal's structure and ground state.", "The crystal lies 9 meV per atom above another structure of this formula, one built by analogy with a form of LaPS, in space group P4/nmm.", "Spin–orbit coupling takes the ground state's density of states at the Fermi level from 0.09 to 0.15 per eV per atom."]}, "run_times": {"this_property": ["Our DFT code, r²SCAN+rVV10 single point with density of states (6 atoms, 9×9×9 k-mesh, 16×16×16 k-mesh for the density of states): 19 s on 16 vCPUs (AMD EPYC)."]}}